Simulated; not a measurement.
{"formula": "AlS", "space_group": "C2/m", "property": "refractive index and optical absorption", "method": {"name": "r²SCAN+rVV10 by independent particles, moved to HSE06's gap, without excitons, local fields, phonons or spin–orbit coupling", "program": "dft", "known_error": "In our tests on 54 crystals with direct gaps over 1.2 eV, it missed the refractive index measured below the gap by 3% on average, while Abbe numbers were about a quarter too high, and absorption near the edge was often only half the measured."}, "notes": ["Local fields would lower the index and the absorption most for light polarised perpendicular to its layers. In our tests on four layered semiconductors, that index less the one within the layers was 0.2 to 0.6 too high, so a large birefringence may be half the real one, and a small one many times too small or of the wrong sign.", "The onsets share the error of HSE06's gap. In our tests on 150 semiconductors to which it gave 1 to 4 eV, HSE06 missed the measured gap by 0.3 eV on average, and was up to about 1 eV too narrow in ionic ones.", "Coordinates of k are in the reciprocal axes of the conventional cell.", "The remaining notes are on the crystal's structure and ground state.", "The gap in r²SCAN+rVV10 is typically 20 to 30% too narrow, by our tests."], "caution": "Some of these results are doubtful; see the notes after them.", "structure": {"cell": {"a": 10.083, "b": 3.593, "c": 5.192, "beta": 107.68}, "sites": [["Al", "4i", 0.1168, 0, 0.4455], ["S", "4i", 0.3308, 0, 0.7878]], "relaxed_in": "r²SCAN+rVV10", "starting_structure": "a calculated one from the Alexandria database"}, "values": {"refractive_index_at_long_wavelengths": 2.3, "electronic_permittivity": 5.29, "refractive_index_at_589_nm": 2.41, "refractive_index_at_589_nm_by_polarisation": {"nearly perpendicular to the ab plane": 2.33, "along b": 2.44, "at 6° from a": 2.46}, "birefringence_at_long_wavelengths": 0.108, "birefringence_at_589_nm": 0.129, "abbe_number": null, "onset_of_direct_absorption_at_1_per_μm_eV": 3.66, "onset_above_band_gap_eV": 1.13, "onset_of_direct_absorption_at_10_per_μm_eV": 3.96, "direct_absorption_at_589_nm_per_μm": 0, "efficiency_of_an_ideal_solar_cell_0.5_μm_thick_by_direct_absorption_percent": 0.5}, "ground_state": {"method": "r²SCAN+rVV10", "program": "dft", "energy_above_hull_meV_per_atom": 99, "magnetic_order": "none"}, "notes_on_the_results": {"notes": ["Every transition is moved up by 0.44 eV, which makes the least direct gap 3.40 eV, as in HSE06. The band gap in HSE06 is 2.53 eV, and without phonons nothing is absorbed between the two.", "The transition across r²SCAN+rVV10's least direct gap, at the zone-boundary point k = (1, 0, 0), is forbidden or nearly so: its Kane energy 2|p|²/m is under 0.01 eV. The first transition at that point whose mean Kane energy is 1 eV or more lies 0.92 eV higher.", "Some polarisation reaches 1 per μm at 3.64 eV, and at 3.79 eV all of them do, a spread of 0.15 eV. The first polarisation lies along b and the last nearly perpendicular to the bc plane, 90° apart.", "Up to 10 eV, the mean ε₂, smoothed by 0.1 eV, has peaks of 11 at 5.8 eV and 6.3 at 8.7 eV.", "The mean index rises by 0.0909 from 656 to 486 nm, for an Abbe number of 15.6, which doesn't count, since with phonons the crystal would absorb some of that light across its indirect gap.", "Sunlight (AM1.5G) offers 5.9 mA/cm² above the band gap of 2.53 eV, of which a film 500 nm thick on a mirror, with no reflection at its front, absorbs 0.2 by direct transitions. With only the radiative loss of a perfect absorber with that gap, a film's efficiency would be 0.5%. With so indirect a gap a real film also absorbs with a phonon's help, as silicon does, and could be far more efficient.", "The remaining notes are on the crystal's structure and ground state.", "The crystal's relaxation moved far from the starting structure.", "Another structure of this formula, one built by analogy with a form of GaS, in space group P6_3/mmc, lies 60 meV per atom below the crystal."]}, "run_times": {"this_property": ["HSE06 single point with band energies (4 atoms, 135 k-points, bands at 8 k-points): 13 s on 16 vCPUs (Intel Xeon).", "r²SCAN+rVV10 single point with independent-particle optics (4 atoms, 200 k-points, 100-point k-mesh for the optics, 27 bands, k·p interpolation between the k-points): 11 s on 4 vCPUs (Intel Xeon).", "r²SCAN+rVV10 single point with independent-particle optics (4 atoms, 200 k-points, 1 k-point for the optics, 9 empty bands): 8 s on 4 vCPUs (Intel Xeon).", "Together these used 4.7 vCPU-minutes."]}}